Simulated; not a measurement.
{"formula": "SrTh(PO4)2", "space_group": "C2", "property": "spin–orbit splittings at the band edges", "method": {"name": "r²SCAN with spin–orbit coupling", "program": "dft", "known_error": "In our tests on 11 semiconductors with no atom heavier than tellurium, r²SCAN's split-off energies were typically 5% under the measured ones (in Carrier and Wei, arXiv:cond-mat/0403409), while its gaps are usually too narrow, and its spin splittings have had only one test against measurement (Sakano et al., arXiv:1205.3005)."}, "notes": ["The bands, and so the gap, were made self-consistent with spin–orbit coupling, with no atom moved.", "Coordinates of k are in the reciprocal axes of the conventional cell.", "The remaining notes are on the crystal's structure and ground state.", "The gap in r²SCAN is typically 20 to 30% too narrow, by our tests."], "structure": {"cell": {"a": 7.742, "b": 5.134, "c": 8.313, "beta": 91.01}, "sites": [["Sr", "2a", 0, 0, 0], ["Th", "2b", 0, 0.0127, 0.5], ["P", "4c", 0.1089, 0.451, 0.2561], ["O", "4c", 0.0515, 0.2715, 0.7323], ["O", "4c", 0.0594, 0.7394, 0.2776], ["O", "4c", 0.1963, 0.4005, 0.0986], ["O", "4c", 0.2165, 0.3645, 0.4095]], "relaxed_in": "r²SCAN", "starting_structure": "a calculated one from the Open Quantum Materials Database"}, "values": {"r²SCAN_gap_without_the_coupling_eV": 5.41, "r²SCAN_gap_with_the_coupling_eV": 5.32, "valence_top_at": "near k = (0.99, 0.01, −0.05)", "conduction_bottom_at": "near k = (0.19, 0.38, −0.27)", "valence_spin_splitting_meV": 8, "valence_spin_splitting_coefficient_α_eV_Å": 0.13, "conduction_spin_splitting_meV": 56}, "ground_state": {"method": "r²SCAN", "program": "dft", "energy_above_hull_meV_per_atom": 0, "magnetic_order": "none"}, "notes_on_the_results": {"notes": ["Without the coupling, neither edge is a threefold level that lies clear of the other bands, so no split-off energy is given.", "Spins at the valence edge: the band's two branches lie 7.6 meV apart. The edge lies 0.042 Å⁻¹ from the zone-boundary point k = (1, 0, 0), where time reversal makes them meet, and 1.7 meV higher than the band there. Near that point they part by 2αk, with a linear coefficient α of 0.13 eV Å along [2 0 −3] and next to nothing across it. The spins keep mostly to one axis, roughly along [3 0 1]. Their component along it makes up 98% of their squared length, with each direction of k weighted by its splitting squared. Rashba's pattern makes up 43% of the spins' squared length, with the same weights.", "Spins at the conduction edge: the band's two branches lie 56 meV apart. The edge is a valley away from the k-points at which time reversal makes them meet, so it has no linear coefficient. Of such points the band comes nearest to the edge at the zone-boundary point k = (0.5, 0.5, −0.5), 33 meV higher, near which its branches part by 2αk, with α of 0.15 eV Å roughly along [3 3 −1], 0.08 roughly along [2 −3 0], and next to nothing at right angles to both."]}, "run_times": {"this_property": ["r²SCAN+SOC single point with band energies (12 atoms, 64 k-points, with a search for the band edges over many further k-points): 34 s on 16 vCPUs (Intel Xeon)."]}}